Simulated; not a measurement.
{"formula": "Ca2NiF6", "space_group": "P4_2/mnm", "property": "orbital make-up of the electronic states", "method": {"name": "r²SCAN+U (U = 2.4 eV on Ni), with Löwdin's projections of the states", "program": "our DFT code", "known_error": "In our tests on eleven compounds of Cr to Ni, VASP's U, which acts on other orbitals than our DFT code's, gave the d states 1 to 9 points more of the valence edge, in one made the lowest empty state another band's, and moved the d states' centre up by up to 0.4 eV and the anion's p down by up to 0.6 in the five where those were compared, while another choice of orbitals often changes a share by 10 to 60% of itself."}, "notes": ["Our DFT code projects the states on free atoms' orbitals, made orthogonal by Löwdin's method, and our own script averages over energy, so counts and shares are approximate.", "A shell's centre is the mean energy of the middle 80% of its filled states, over all its element's atoms, and its marks are the means around their 10% and 90% points. Its count includes its share of the bonds, so a formally empty shell has one too.", "What a shell has below the lowest energy that is counted, as in the 2s bands of N, O and F, is left out, so its count can be short.", "Energies are from the valence-band top, and states are counted down to −12 eV. A shell may have gaps between its marks, so its centre is a mean and needn't be a level. Weight in a distant band can pull a mark far out, and the centre too.", "The U lowers the filled states of the shell that it acts on and raises the empty ones, so these figures depend on its size.", "The shares of the highest filled and the lowest empty state are means over any states that are degenerate with them. Those within 0.3 eV can differ, since a flatter band nearby can outweigh that state.", "The rest of the states lies in shells that aren't named, such as most elements' outer s, or in no orbital, as between the atoms. Most metals' empty p shells aren't projected on, so their neighbours' counts and shares take in part of that weight.", "The empty d shell of Ca is projected on for the shares, and not for the counts.", "The d shell of Ca is wide enough to take in part of the neighbours' states, so its weight in the filled states can be too high.", "The remaining notes are on the crystal's structure and ground state.", "In our tests on five chlorides and bromides, the gap in r²SCAN with a U was up to 1.5 eV too narrow. We have tested no fluoride, whose gap may be several eV too narrow.", "r²SCAN+U can choose the wrong magnetic order, or give one to a crystal that really has none."], "caution": "The crystal's structure or ground state is in some doubt; see the notes after the results.", "values": {"filled_shells": {"Ni 3d": {"electrons_per_atom": 8.1, "centre_eV": -1.37, "lower_mark_eV": -4.2, "upper_mark_eV": -0.1}, "F 2p": {"electrons_per_atom": 5.8, "centre_eV": -2.48, "lower_mark_eV": -3.8, "upper_mark_eV": -1.3}}, "shares_within_0.3_eV_of_the_valence_band_top_percent": {"Ni 3d": 79, "F 2p": 20, "Ca 3d": 1}, "shares_within_0.3_eV_of_the_conduction_band_bottom_percent": {"Ni 3d": 89, "F 2p": 7, "Ca 3d": 2, "the rest": 2}, "shares_of_the_highest_filled_state_percent": {"Ni 3d": 75, "F 2p": 25}, "shares_of_the_lowest_empty_state_percent": {"Ni 3d": 86, "Ca 3d": 5, "F 2p": 5, "the rest": 4}, "other_spins_edge_below_the_valence_band_top_eV": 0.25, "other_spins_edge_above_the_conduction_band_bottom_eV": 0.63, "top_and_bottom_have_opposite_spins": false}, "structure": {"cell": {"a": 5.008, "c": 10.138}, "sites": [["Ca", "4e", 0, 0, 0.334], ["Ni", "2a", 0, 0, 0], ["F", "4f", 0.2859, 0.2859, 0], ["F", "8j", 0.3141, 0.3141, 0.3476]], "relaxed_in": "r²SCAN+U (U = 2.4 eV on Ni)", "starting_structure": "a calculated one from the Alexandria database"}, "ground_state": {"method": "r²SCAN+U", "program": "our DFT code", "energy_above_hull_meV_per_atom": 71, "magnetic_order": "ferromagnetic", "kind_of_order_is_decided_in_this_method": false}, "notes_on_the_results": {"notes": ["The remaining notes are on the crystal's structure and ground state.", "The magnetic order is undecided, since the lowest states are too close to rank with confidence.", "The gap depends on the order: in r²SCAN+U and on the same k-points, another state, with opposed spins and no net moment, has a gap that is 0.07 eV wider."]}, "run_times": {"this_property": ["Our DFT code, r²SCAN+U single point with density of states, 2 runs (18 atoms, 75 k-points, 726-point k-mesh for the density of states, spin-polarised): 31 to 32 s each on 16 vCPUs (AMD EPYC).", "Of these, the runs added for the analysis of the shells (methods run: r²SCAN+U) used 8.5 vCPU-minutes.", "Of these, the runs added for the analysis of the band edges (methods run: r²SCAN+U) used 8.3 vCPU-minutes.", "A calculation may also rest on runs that weren't added for it."]}}